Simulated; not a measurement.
{"formula": "Ti5Rh4Zn", "space_group": "P4/mmm", "property": "plasma frequency and Fermi velocity", "method": {"name": "r²SCAN", "program": "The DFT code and BoltzTraP2 26.3.1", "known_error": "In our tests on 28 metals, its plasma frequencies missed the measured ones by 13% in the median and were mostly too high, most of all in the magnets Fe and FeSn, at 1.7 and 2.6 times the measured."}, "notes": ["BoltzTraP2 interpolated the bands from 840 irreducible k-points. The sums over the Fermi surface are at 300 K, without spin–orbit coupling. The plasma frequency is Drude's, unscreened. All electrons are taken to have one mean free path λ, which isn't calculated. Correlations that make electrons heavier are left out."], "structure": {"cell": {"a": 3.146, "c": 14.988}, "sites": [["Ti", "1a", 0, 0, 0], ["Ti", "2g", 0, 0, 0.1989], ["Ti", "2g", 0, 0, 0.3972], ["Rh", "2h", 0.5, 0.5, 0.0989], ["Rh", "2h", 0.5, 0.5, 0.2985], ["Zn", "1d", 0.5, 0.5, 0.5]], "relaxed_in": "r²SCAN", "starting_structure": "a calculated one from the Alexandria database"}, "values": {"plasma_frequency_eV": 4.55, "rms_fermi_velocity_1e5_m_per_s": 3.26, "resistivity_times_mean_free_path_1e-16_ohm_m2": 8.18, "lowest_plasma_frequency_eV": 2.68, "highest_plasma_frequency_eV": 5.24, "resistivity_times_mean_free_path_along_best_axis_1e-16_ohm_m2": 6.26, "resistivity_times_mean_free_path_along_worst_axis_1e-16_ohm_m2": 21.2}, "ground_state": {"method": "r²SCAN", "program": "dft", "energy_above_hull_meV_per_atom": 75, "magnetic_order": "none"}, "notes_on_the_results": {"notes": ["The plasma frequency is 5.24 eV in the ab plane and 2.68 along c, with a root mean square of 4.55. On their own k-mesh, these sums have 1.10 states per eV and atom at the Fermi level.", "The resistivity times λ is 6.26 × 10⁻¹⁶ Ω m² in the ab plane and 21.2 along c, with a harmonic mean of 8.18."]}, "run_times": {"this_property": ["r²SCAN single point with band energies (10 atoms, 324 k-points, bands at 63 k-points): 18 s on 4 vCPUs (AMD EPYC).", "r²SCAN single point with band energies, 6 runs (10 atoms, 324 k-points): from 11 s (bands at 144 k-points) to 20 s (bands at 840 k-points) on 16 vCPUs (AMD EPYC), summing to 96 s.", "BoltzTraP2, band interpolation and Boltzmann transport, 4 runs (10 atoms): from 4 s (10 bands, 63 irreducible k-points) to 7 s (11 bands, 840 irreducible k-points) on 4 vCPUs (AMD EPYC), summing to 21 s.", "Together these used 28 vCPU-minutes."]}}